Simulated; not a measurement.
{"conductor": "NiAl (CsCl type)", "boundary": "Σ5 (210)[001] symmetric tilt boundary", "disorientation_deg": 36.9, "guest": "O as an interstitial", "series": ["The resistance that guests add to the Σ5 (210)[001] symmetric tilt boundary of NiAl (CsCl type)", "The resistance that O adds to conductors' grain boundaries"], "method": "Landauer transmission at zero bias between two semi-infinite perfect crystals, from plane-wave PAW DFT in our DFT code, in r²SCAN, PBEsol and LAK (the meta-GGA of Lebeda, Aschebrock and Kümmel), all on one structure. The junction's potential comes from a slab of 79 atoms, with about 15 Å or more of each crystal, k-points that span 38 Å or more, a Gaussian smearing of 0.1 eV and no search for lower electronic states. Each crystal's potential comes from a bulk run of its own. The plane waves fade out smoothly around 540 eV in r²SCAN, 510 eV in PBEsol and 570 eV in LAK. The conductance per area, G, is averaged over the electrons' energies at 300 K, with the atoms at rest, and is summed over 807 inequivalent k-points in r²SCAN, which the program refined. With G₁ and G₂ the perfect crystals' ballistic conductances, the specific resistance is 1/G − (1/G₁ + 1/G₂)/2, a formula that takes the arriving electrons' directions to be randomised. 1 fΩ m² is 10⁻¹⁵ Ω m². Those sizes and methods are of the cell with 5.45 guests per nm². The clean boundary has the same cutoffs, in its own repeat.", "structure_found_by": "The clean boundary is flat, ordered and at 0 K. 932 trials on interatomic potentials, ranked by the learned potential PET-MAD, proposed its forms, at the crystal's own composition. r²SCAN relaxed the best in a periodic bicrystal, whose boundaries are about 14 Å apart, and this is the lowest that ended soundly, or the simplest that ties with it. It was then set between two perfect crystals at r²SCAN's lattice, which were held at the offset of that bicrystal's grains, and r²SCAN relaxed the 21 Å between them again, in a slab with about 7 Å or more of each. At 1.36 guests per nm², a learned potential proposed the guest's sites, r²SCAN relaxed 7 of them, and the lowest sound one was taken. Each denser cell starts from that site in a smaller repeat, with no new search, so it needn't be the lowest form at its coverage, and whether it would form wasn't calculated. Every cell was relaxed as a bicrystal with guests at one of its two boundaries, whose grains could part and slide, and then between perfect crystals as the clean one was. The guests are an ordered array, and not a random one. The dilute guest had no moment over 0.1 μB, so no cell has spin.", "tests": "On 15 ordered grain boundaries in 11 conductors, 25 Å of each crystal in the slab changed the resistance by at most 0.5%. Relaxing a region about 10 Å thicker around each of those boundaries changed its resistance by at most 2%. As a second code, SIESTA with TBtrans repeated 200 of our smaller ordered boundaries in PBEsol, on the same structures and by the same formula. Of those, 95 had a guest, and 183 were drawn at random. It gave no result on 2 more. Our DFT code's whole resistance differed from SIESTA's by a median 1.3%, and by at most 20%. In seven null tests, in which the guest was the host's own atom in a shaken supercell, the resistance came within 1.5% of the clean boundary's, and our margin for a real change is twice that. Without the refined run, what the guests add in the main method moved by a median 0.2% of the clean boundary's resistance, and by at most 3%, in 51 cells of 19 cases. A null test at copper's coherent twin was then 3.6% off, so without that run the margin is 7% at a boundary that reflects under a tenth.", "lab_check": "We found no usable measurement of what a known amount of an impurity adds to a boundary's resistance. On elemental metals' clean boundaries this method missed its lab check, as in earlier studies, since real polycrystals resisted up to several times as much.", "the_dilute_site": {"about": "In r²SCAN, PBEsol and RPBE, on r²SCAN's structures, scaled to each method's lattice, at a fixed length and at 0 K. A negative energy favours the boundary over the guest's lowest such site in the bulk. In 20 tests, twice the area moved such an energy by about 0.04 eV on average (3 to 6% of the mean size), and by 0.2 eV at most. The lab check above isn't of these energies.", "sort": "an added atom", "distance_from_the_boundary's_plane_A": 0.26, "segregation_energy_eV": {"r²SCAN": -2.22, "PBEsol": -2.08, "RPBE": -2.01}}, "by_coverage": [{"guests_per_nm2": 1.36, "guests'_spacing_along_their_rows_and_between_those_A": [8.6, 8.6], "doubts": ["Some of these results are doubtful; see the notes after them."], "results": {"r²SCAN": {"specific_resistance_fOhm_m2": 0.89, "conductance_per_fOhm_m2": 0.5338, "perfect_crystal's_ballistic_conductance_per_fOhm_m2": 1.02, "percent_of_channels_reflected": 47.5, "program's_estimate_of_the_k_sum's_error_in_the_conductance_percent": 0.8}, "PBEsol": {"specific_resistance_fOhm_m2": 0.851, "conductance_per_fOhm_m2": 0.5469, "perfect_crystal's_ballistic_conductance_per_fOhm_m2": 1.02, "percent_of_channels_reflected": 46.5, "program's_estimate_of_the_k_sum's_error_in_the_conductance_percent": 0.7}, "LAK": {"specific_resistance_fOhm_m2": 0.928, "conductance_per_fOhm_m2": 0.5223, "perfect_crystal's_ballistic_conductance_per_fOhm_m2": 1.01, "percent_of_channels_reflected": 48.5, "program's_estimate_of_the_k_sum's_error_in_the_conductance_percent": 0.7}}, "clean_boundary's_specific_resistance_fOhm_m2": {"r²SCAN": 0.817, "PBEsol": 0.783, "LAK": 0.851}, "added_resistance_fOhm_m2": {"r²SCAN": 0.072, "PBEsol": 0.068, "LAK": 0.077}, "added_as_percent_of_the_clean": {"r²SCAN": 9, "PBEsol": 9, "LAK": 9}, "agreement": "All 3 methods with a value have it raise the resistance, by 9%.", "in_r²SCAN": {"guest's_neighbours_within_1.25_times_its_shortest_bonds_A": {"Al": [1.87, 1.91, 1.91, 1.92]}, "widening_over_the_clean_boundary_A": 0.09, "grains'_slide_from_the_start_A": 0.02, "largest_change_in_a_distance_under_3.5_A_from_the_start_A": 0.02, "guest's_Bader_charge_e": -1.87}, "notes_on_the_results": {"doubts": ["In r²SCAN and PBEsol and LAK this cell or the clean one lacks the second, refined self-consistent run, so their difference is less sure."]}}, {"guests_per_nm2": 2.73, "guests'_spacing_along_their_rows_and_between_those_A": [5.7, 6.4], "doubts": ["Some of these results are doubtful; see the notes after them."], "results": {"r²SCAN": {"specific_resistance_fOhm_m2": 0.945, "conductance_per_fOhm_m2": 0.5186, "perfect_crystal's_ballistic_conductance_per_fOhm_m2": 1.02, "percent_of_channels_reflected": 49.0, "program's_estimate_of_the_k_sum's_error_in_the_conductance_percent": 0.7}, "PBEsol": {"specific_resistance_fOhm_m2": 0.895, "conductance_per_fOhm_m2": 0.5339, "perfect_crystal's_ballistic_conductance_per_fOhm_m2": 1.02, "percent_of_channels_reflected": 47.8, "program's_estimate_of_the_k_sum's_error_in_the_conductance_percent": 0.6}, "LAK": {"specific_resistance_fOhm_m2": 1.0, "conductance_per_fOhm_m2": 0.5024, "perfect_crystal's_ballistic_conductance_per_fOhm_m2": 1.01, "percent_of_channels_reflected": 50.4, "program's_estimate_of_the_k_sum's_error_in_the_conductance_percent": 0.6}}, "clean_boundary's_specific_resistance_fOhm_m2": {"r²SCAN": 0.817, "PBEsol": 0.783, "LAK": 0.851}, "added_resistance_fOhm_m2": {"r²SCAN": 0.128, "PBEsol": 0.112, "LAK": 0.153}, "added_as_percent_of_the_clean": {"r²SCAN": 16, "PBEsol": 14, "LAK": 18}, "agreement": "All 3 methods with a value have it raise the resistance, by 14% to 18%.", "in_r²SCAN": {"guest's_neighbours_within_1.25_times_its_shortest_bonds_A": {"Al": [1.87, 1.92, 1.92, 1.96]}, "widening_over_the_clean_boundary_A": 0.16, "grains'_slide_from_the_start_A": 0.15, "largest_change_in_a_distance_under_3.5_A_from_the_start_A": 0.2, "guest's_Bader_charge_e": -1.86}, "notes_on_the_results": {"doubts": ["In r²SCAN and PBEsol and LAK this cell or the clean one lacks the second, refined self-consistent run, so their difference is less sure."]}}, {"guests_per_nm2": 5.45, "guests'_spacing_along_their_rows_and_between_those_A": [2.9, 6.4], "doubts": ["Some of these results are doubtful; see the notes after them."], "results": {"r²SCAN": {"specific_resistance_fOhm_m2": 1.49, "conductance_per_fOhm_m2": 0.4038, "perfect_crystal's_ballistic_conductance_per_fOhm_m2": 1.02, "percent_of_channels_reflected": 60.3, "program's_estimate_of_the_k_sum's_error_in_the_conductance_percent": 0.6}, "PBEsol": {"specific_resistance_fOhm_m2": 1.41, "conductance_per_fOhm_m2": 0.419, "perfect_crystal's_ballistic_conductance_per_fOhm_m2": 1.02, "percent_of_channels_reflected": 59.0, "program's_estimate_of_the_k_sum's_error_in_the_conductance_percent": 0.6}, "LAK": {"specific_resistance_fOhm_m2": 1.6, "conductance_per_fOhm_m2": 0.387, "perfect_crystal's_ballistic_conductance_per_fOhm_m2": 1.01, "percent_of_channels_reflected": 61.8, "program's_estimate_of_the_k_sum's_error_in_the_conductance_percent": 0.6}}, "clean_boundary's_specific_resistance_fOhm_m2": {"r²SCAN": 0.817, "PBEsol": 0.783, "LAK": 0.851}, "added_resistance_fOhm_m2": {"r²SCAN": 0.676, "PBEsol": 0.625, "LAK": 0.746}, "added_as_percent_of_the_clean": {"r²SCAN": 83, "PBEsol": 80, "LAK": 88}, "agreement": "All 3 methods with a value have it raise the resistance, by 80% to 88%.", "in_r²SCAN": {"guest's_neighbours_within_1.25_times_its_shortest_bonds_A": {"Al": [1.83, 1.89, 1.89], "Ni": [1.99]}, "widening_over_the_clean_boundary_A": 0.41, "grains'_slide_from_the_start_A": 0.06, "largest_change_in_a_distance_under_3.5_A_from_the_start_A": 0.87, "guest's_Bader_charge_e": -1.74}, "notes_on_the_results": {"doubts": ["From its start at the searched site the grains slid by 0.1 Å, and neighbours' distances changed by up to 0.9 Å. So the boundary has changed its form, and the added resistance includes that.", "In r²SCAN and PBEsol and LAK this cell or the clean one lacks the second, refined self-consistent run, so their difference is less sure."]}}], "the_boundary": {"about": "In r²SCAN, for the clean boundary in the periodic bicrystal. A bond joins unlike atoms within 3.1 Å. An atom is disturbed if its neighbours lie, as a root mean square, over a tenth of the shortest bond from their places in either grain.", "lattice_constants_A": [2.864, 2.864, 2.864], "energy_J_m2": 1.189, "excess_volume_A3_per_A2": 0.34, "repeat's_area_A2": 18.3, "the_boundary's_plane_is": "no mirror or glide plane", "disturbed_atoms_per_nm2": 43.6, "net_bonds_missing_per_nm2": 27.3, "shortest_distances_A": {"bicrystal": {"Al–Al": 2.8, "Al–Ni": 2.37, "Ni–Ni": 2.48}, "bulk": {"Al–Al": 2.86, "Al–Ni": 2.48, "Ni–Ni": 2.86}}}, "structure_at_5.45_guests_per_nm2": {"guest's_place_among_the_atoms_between_counted_from_0": 16, "repeat_in_the_plane_A": [[2.8638, 0.0, 0.0], [0.0, 6.4036, 0.0]], "lower_crystal": {"fills_the_heights_below_A": 4.279, "vectors_A": [[2.8638, 0.0, 0.0], [0.0, 6.4036, 0.0], [0.0, -2.5614, 1.2807]], "atoms_A": [["Ni", -0.717, 4.91, 5.24], ["Al", 0.715, 4.269, 7.161]]}, "atoms_between_A": [["Al", 0.715, 2.986, 4.599], ["Ni", 2.147, 4.908, 5.225], ["Al", 0.715, 0.424, 5.891], ["Ni", 2.147, 2.35, 6.514], ["Al", 0.715, 4.283, 7.153], ["Ni", 2.147, 6.201, 7.833], ["Al", 0.715, 1.714, 8.441], ["Ni", 2.147, 3.648, 9.061], ["Al", 0.715, 5.546, 9.751], ["Ni", 2.147, 1.068, 10.383], ["Al", 0.715, 3.003, 10.954], ["Ni", 2.147, 4.857, 11.722], ["Al", 0.715, 0.373, 12.295], ["Ni", 2.147, 2.26, 12.717], ["Al", 0.715, 4.375, 13.784], ["Ni", 2.147, 6.341, 14.192], ["O", 2.147, 3.309, 14.408], ["Al", 2.147, 1.976, 15.669], ["Ni", 0.715, 0.12, 16.273], ["Al", 2.147, 4.652, 16.861], ["Ni", 0.715, 2.723, 17.526], ["Al", 2.147, 0.779, 18.178], ["Ni", 0.715, 5.268, 18.799], ["Al", 2.147, 3.363, 19.453], ["Ni", 0.715, 1.456, 20.072], ["Al", 2.147, 5.925, 20.724], ["Ni", 0.715, 4.007, 21.369], ["Al", 2.147, 2.078, 22.01], ["Ni", 0.715, 0.151, 22.644], ["Al", 2.147, 4.633, 23.292], ["Ni", 0.715, 2.706, 23.939], ["Al", 2.147, 0.787, 24.566], ["Ni", 0.715, 5.272, 25.221]], "upper_crystal": {"fills_the_heights_above_A": 25.53, "vectors_A": [[-2.8638, 0.0, 0.0], [0.0, -6.4036, 0.0], [0.0, 2.5614, 1.2807]], "atoms_A": [["Ni", 3.579, 1.431, 20.087], ["Al", 2.147, 2.071, 22.008]]}}, "run_times": ["r²SCAN relaxation between two leads, in our DFT code (54 atoms): 8 s on one H200.", "r²SCAN relaxation of a bicrystal and its third vector, in our DFT code, 4 runs (88 to 177 atoms): 47 to 141 s each on 32 vCPUs (AMD EPYC, Intel Xeon).", "r²SCAN relaxation between two leads, in our DFT code, 3 runs (55 to 217 atoms): 53 to 551 s each on 32 vCPUs (AMD EPYC, Intel Xeon).", "r²SCAN transmission in our DFT code, 3 runs (78 to 313 atoms): 57 to 285 s each on one H100.", "PBEsol transmission in our DFT code, 3 runs (78 to 313 atoms): 38 to 310 s each on one H100.", "LAK transmission in our DFT code, 3 runs (78 to 313 atoms): 55 to 797 s each on one H100.", "r²SCAN transmission in our DFT code (157 atoms): 1,318 s on 32 vCPUs (AMD EPYC).", "PBEsol transmission in our DFT code (157 atoms): 1,697 s on 32 vCPUs (AMD EPYC 9755).", "LAK transmission in our DFT code (157 atoms): 3,747 s on 32 vCPUs (AMD EPYC 9755).", "r²SCAN relaxation of a bicrystal and its third vector, in our DFT code, 2 runs (44 to 45 atoms): 38 to 106 s each on 16 vCPUs (AMD EPYC, Intel Xeon)."]}